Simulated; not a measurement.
{"formula": "RbAmSe4", "space_group": "P4/nbm", "property": "plasma frequency and Fermi velocity", "method": {"name": "r²SCAN+rVV10", "program": "The DFT code and BoltzTraP2 26.3.1", "known_error": "In our tests on 28 metals, its plasma frequencies missed the measured ones by 13% in the median and were mostly too high, most of all in the magnets Fe and FeSn, at 1.7 and 2.6 times the measured."}, "notes": ["BoltzTraP2 interpolated the bands from 168 irreducible k-points. The sums over the Fermi surface are at 300 K, without spin–orbit coupling. The plasma frequency is Drude's, unscreened. All electrons are taken to have one mean free path λ, which isn't calculated. Correlations that make electrons heavier are left out.", "In reality an actinide's 5f bands are much changed by spin–orbit coupling and by correlation, which are left out, so these figures are only a rough guide wherever those bands reach the Fermi level.", "These are the figures of the magnetic order that is given, and can change much with that order.", "The remaining notes are on the crystal's structure and ground state.", "Nearly all the compounds of Am from which the hull is built are copies of like elements' compounds, so a missing competing phase is likelier than usual.", "A partly filled 5f shell has several states in r²SCAN, and a calculation can end in one that is up to 0.1 eV per atom above the lowest, with another gap and another ranking of the magnetic orders. In our tests against measurement, r²SCAN bound trivalent americium too weakly, by about 0.8 eV for each Am atom, and tetravalent by 0.4. So it can make americium divalent where it really isn't.", "The ground state's moments on americium are the spins alone, without the orbital moments that spin–orbit coupling brings. In trivalent americium, the usual kind, the orbital moment cancels the spin, so americium may really have no moment.", "r²SCAN puts the filled 5f levels of americium too high and the empty ones too low, which can close a gap, and then makes its magnetic order unreliable.", "r²SCAN+rVV10 can give a metal moments that are too large, or that the real one lacks, and can choose the wrong order."], "caution": "Some of these results are doubtful; see the notes after them.", "structure": {"origin_choice": 2, "cell": {"a": 6.275, "c": 8.662}, "sites": [["Rb", "2a", 0.25, 0.25, 0], ["Am", "2b", 0.25, 0.25, 0.5], ["Se", "8m", 0.1154, 0.8846, 0.293]], "relaxed_in": "r²SCAN+rVV10", "starting_structure": "a guess, made by putting other elements into another crystal's structure, with its cell estimated from like compounds, by learned potentials and a fit to DFT's volumes"}, "values": {"plasma_frequency_eV": 0.86, "rms_fermi_velocity_1e5_m_per_s": 1.85, "resistivity_times_mean_free_path_1e-16_ohm_m2": 146, "lowest_plasma_frequency_eV": 0.1, "highest_plasma_frequency_eV": 1.05, "resistivity_times_mean_free_path_along_best_axis_1e-16_ohm_m2": 98.2, "resistivity_times_mean_free_path_along_worst_axis_1e-16_ohm_m2": null, "spin_polarisation_of_current_percent": 15}, "ground_state": {"method": "r²SCAN+rVV10", "program": "dft", "energy_above_hull_meV_per_atom": 0, "magnetic_order": "ferromagnetic", "kind_of_order_is_decided_in_this_method": false}, "notes_on_the_results": {"notes": ["The plasma frequency is 1.05 eV in the ab plane and 0.10 along c, with a root mean square of 0.86.", "The resistivity times λ is 98.2 × 10⁻¹⁶ Ω m² in the ab plane and 7200 along c, with a harmonic mean of 146. A product of over 999 isn't given as a value, since it is only rough, and the k-mesh's noise can make it far too low.", "The mean plasma frequency is 0.65 eV for the majority spin and 0.56 eV for the minority spin, which add in squares. In these sums the two spins have 0.20 and 0.03 states per eV and atom, with root-mean-square velocities of 1.51 and 3.23 × 10⁵ m/s. With one relaxation time, the current's spin polarisation is 15%, in favour of the majority spin.", "A plasma frequency under 0.2 eV may be mostly the k-mesh's noise.", "The remaining notes are on the crystal's structure and ground state.", "The magnetic order is undecided, since the lowest states are too close to rank with confidence.", "Spin–orbit coupling takes the ground state's density of states at the Fermi level from 0.35 to 0.58 per eV per atom. So large a change may come from a sharp peak, and is then unreliable."]}, "run_times": {"this_property": ["r²SCAN+rVV10 single point with band energies, 5 runs (12 atoms, 256 k-points, spin-polarised): from 40 s (bands at 168 k-points) to 1.7 min (bands at 320 k-points) on 16 vCPUs, summing to 5.4 min.", "BoltzTraP2, band interpolation and Boltzmann transport, 3 runs (12 atoms, 11 bands): from 4 s (32 irreducible k-points) to 5 s (75 irreducible k-points) on 4 vCPUs (Intel Xeon), summing to 13 s.", "Together these used 88 vCPU-minutes."]}}